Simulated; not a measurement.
{"property": "adsorption energy", "adsorbate": "SiHMe3", "adsorbate_name": "trimethylsilane", "adsorbate_formula": "C3H10Si", "surface": "bare NiSi(010), in the setting Pnma, whose b is the shortest axis", "series": ["Adsorption of trimethylsilyl compounds, Me3SiX, on bare NiSi(010), in the setting Pnma, whose b is the shortest axis, changing the group X", "Adsorption of the methylsilanes on bare NiSi(010), in the setting Pnma, whose b is the shortest axis, changing the number of methyl groups", "Adsorption of SiHMe3 on bare silicides and aluminides, changing the compound"], "definition": "The energy of the slab with one adsorbate, less those of the relaxed clean slab and the free adsorbate, so that a negative one means binding. It has no zero-point, thermal or spin–orbit term.", "method": "Plane-wave PAW DFT, with a dipole correction and Gaussian smearing of 0.2 eV, extrapolated to none. r²SCAN+rVV10 relaxed the slabs at a cutoff of 570 eV with a shifted 2×2 mesh, and their energies are single points with a shifted 3×3 mesh. rev-vdW-DF2 and vdW-DF2 each relaxed the lowest structure and its references again, with no search of its own (so a looser form may be lower in it) and with the slab scaled to its own lattice, at 510 eV (570 for vdW-DF2). The free adsorbate is in a box, at Γ with 0.01 eV of smearing, relaxed from a conformer that the learned potential OrbMol chose. The DFT code's cutoffs are the middle of a smooth edge, and its single points have its search for lower electronic states. The slab's runs have no spin.", "slab": "The slab was cut from the bulk crystal, with 5 atomic layers. The lowest 2 are held at the bulk's places. Its cell has 40 Ni and 40 Si, and one adsorbate on one side, which is 0.89 per nm².", "search": "The learned potential PET-MAD with D3 and another learned potential proposed poses from 240 starts and 48 further moves. DFT took a few steps in 10 trials, and went on to relax 4. The search was for the whole molecule, and didn't look for its reactions, whose products may lie much lower. Starts were put in contact, so a barrier may lie between the gas and a structure here.", "known_errors": "This sort of face wasn't checked against measurements. On others r²SCAN+rVV10 mostly bound small adsorbates too strongly, with mean errors of 23% for atoms, radicals and CO on bare metals, 31% for other molecules there and 41% on bare conducting compounds. Against the RPA on its own structures, on Cu, Ru, Mo and TiN, r²SCAN+rVV10 bound molecules more strongly by 0.42 eV on average (44%, in 38 cases), and atoms and radicals by 0.45 eV (12%, in 17). rev-vdW-DF2 did so by 21% and 13%. In 70 random cases, two searches that were at least as thorough as this one differed by over 0.05 eV in five (by up to 1.2 eV, or about 50%), and in a sixth only one of them found a minimum with the molecule whole. So a lower structure is missed in a few per cent or more. In 25 cases, 1.3 to 2 times the area moved the energy by 0.02 eV on average (1%), and 0.19 at most. On ten metallic faces two more held layers moved CO's and O's energies by 0.06 eV on average (2%), and by 0.13 at most.", "notes": ["This five-layer slab takes a (1×2) distortion of up to 0.5 Å, which is calculated and not a measured one, and an adsorbate can change it.", "The energies here count from a higher, metastable form."], "adsorption_energy_eV": {"r²SCAN+rVV10": -0.89, "rev-vdW-DF2": -0.7, "vdW-DF2": -0.46}, "agreement": "The 3 functionals agree on the sign. They span 0.43 eV, or 48% of r²SCAN+rVV10's value.", "log10_of_the_desorption_rate_per_s": {"about": "Only an estimate, which takes the binding energy for the barrier. Its prefactor of 1e16 per second is assumed, and could be off by two or three powers of ten. Each 0.1 eV of error in the energy is about another, and r²SCAN+rVV10 mostly binds too strongly, so the true rate is probably higher, and may lie outside the range. A reaction may come first.", "150 °C": {"r²SCAN+rVV10": 5, "range_over_the_functionals": [5, 11]}, "300 °C": {"r²SCAN+rVV10": 8, "range_over_the_functionals": [8, 12]}}, "in_r²SCAN+rVV10": {"geometry": {"about": "A bond here is a distance within 0.4 Å of the sum of two covalent radii, or 0.3 Å with H.", "binding": "1 of its H is bonded to 1 Ni of the surface.", "bonds_to_the_surface": {"adsorbate H (which had bonds to 1 Si) to surface Ni": {"ang": [1.63], "bond_index_ICOBI": [0.13]}}, "height_of_its_lowest_Si_over_the_outermost_Ni_and_Si_ang": 3.03, "its_most_changed_bonds_free_and_adsorbed_ang": {"Si–H": [[1.492, 1.553]], "Si–C": [[1.87, 1.86], [1.87, 1.863], [1.87, 1.865]]}, "largest_move_in_the_slab_but_for_H_ang": {"Ni": 0.19}, "shortest_distance_to_its_periodic_images_ang": 6.06}, "parts_of_the_energy_eV": {"straining_the_slab": 0.09, "straining_the_adsorbate": 0.12, "between_its_periodic_images_without_the_slab": 0.0, "joining_the_two_in_those_shapes": -1.1}, "rVV10's_term_within_the_whole_eV": -0.36, "bader_charges_e": {"net_on_the_adsorbate's_atoms": 0.05, "at_its_closest_bonds_before_and_after": {"adsorbate H (which had bonds to 1 Si)": [-0.72, -0.66], "surface Ni": [-0.53, -0.35]}}, "dipole_of_the_free_adsorbate_debye": 0.62, "work_function_clean_and_covered_eV": [4.81, 4.08], "d_band_centre_of_the_clean_site_from_the_fermi_level_eV": {"Ni": -1.97}, "other_relaxed_structures": [{"binding": "Its H is near enough to the surface's Si for a long or partial bond.", "closest_bonds": ["adsorbate H (which had bonds to 1 Si) to surface Si, 1.73 Å"], "energy_from_the_same_zero_eV": -0.76}], "structure": {"about": "In Å, from the slab's nearest atom, with z along the outward normal.", "cell_ang": [[10.179, 0.0, 0.0], [0.0, 11.095, 0.0], [0.0, 0.0, 28.0]], "adsorbate": ["Si -0.11 0.45 2.84", "H -0.60 0.63 1.38", "C 0.87 1.99 3.23", "H 1.87 1.96 2.78", "H 0.99 2.10 4.31", "H 0.37 2.89 2.86", "C 0.86 -1.10 3.18", "H 1.82 -1.11 2.65", "H 0.30 -1.99 2.88", "H 1.06 -1.16 4.25", "C -1.75 0.43 3.71", "H -2.35 -0.42 3.37", "H -1.62 0.35 4.79", "H -2.33 1.34 3.50"], "nearest_atoms_of_the_slab": ["Ni 0.00 0.00 0.00", "Ni -2.52 -0.71 -0.27", "Si 1.70 1.45 -0.26", "Ni 2.59 -0.68 -0.29", "Si -1.44 0.88 -1.59", "Si -0.74 -2.24 -0.22", "Si -3.39 1.47 -0.19", "Si -0.84 4.21 -0.13", "Si 1.86 -3.26 -0.19", "Ni 0.11 2.57 -1.57", "Si 0.94 -0.92 -1.82"]}}, "as_the_other_functionals_relaxed_it": {"rev-vdW-DF2": {"lattice_longer_by_percent": 0.9, "bond_from_its_H_to_Ni_ang": 1.67, "clean_slab's_largest_move_from_r²SCAN+rVV10's_scaled_one_ang": 0.5}, "vdW-DF2": {"lattice_longer_by_percent": 4.0, "bond_from_its_H_to_Ni_ang": 1.82, "clean_slab's_largest_move_from_r²SCAN+rVV10's_scaled_one_ang": 0.5}}, "orbital_levels_from_the_vacuum_eV": {"about": "An empty level within 1.2 eV of the vacuum is left out.", "r²SCAN+rVV10": {"free_adsorbate": {"highest_filled": -7.49}}}, "runs_below": "They are those on the slab with its adsorbate, and any that ran out of memory. The references' had like inputs, and are left out with their warnings. The first steps were stopped after six on purpose, which the DFT code can call a failure.", "run_times": ["relaxations with a learned potential, and not DFT (94 atoms): 24 s on one shared H100.", "search for poses with the learned potential PET-MAD-S 1.6.0 and D3 (94 atoms): 1,186 s on 16 vCPUs (AMD EPYC).", "r²SCAN+rVV10 first steps from several poses in the DFT code, 3 runs (94 atoms): 387 to 1,231 s each on 8 vCPUs (AMD EPYC, Intel Xeon).", "r²SCAN+rVV10 relaxation, 4 runs (94 atoms): 63 to 1,027 s each on 8 vCPUs (AMD EPYC, Intel Xeon).", "run in the DFT code that needed more memory, 2 runs: 845 to 1,302 s each on 8 vCPUs (Intel Xeon).", "r²SCAN+rVV10 single point, 2 runs (94 atoms): 467 to 727 s each on 16 vCPUs (Intel Xeon).", "r²SCAN+rVV10 single point, 3 runs (94 atoms): 343 to 384 s each on 8 vCPUs (AMD EPYC).", "rev-vdW-DF2 relaxation (94 atoms): 589 s on 8 vCPUs (AMD EPYC).", "rev-vdW-DF2 single point (94 atoms): 75 s on 8 vCPUs (AMD EPYC).", "vdW-DF2 relaxation (94 atoms): 622 s on 8 vCPUs (AMD EPYC).", "vdW-DF2 single point (94 atoms): 98 s on 8 vCPUs (AMD EPYC)."]}